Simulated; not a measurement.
{"formula": "ReB4", "space_group": "P6_3/mmc", "property": "relaxed structure and ground state", "method": {"name": "PBE+D3", "program": "dft", "in_general": "The crystal is relaxed with density functional theory in a plane-wave PAW code, using PBE+D3, with spin. That is PBE, a GGA functional, with the D3(BJ) correction for dispersion forces. DFT starts from a learned potential's guess (PET-MAD or PET-OMat) where that lies near the starting structure, and from the starting structure too where the guess goes far. A few collinear magnetic orders are tried wherever a moment survives, and the relaxation keeps the starting symmetry unless such an order lowers it. All this is at 0 K, for perfectly ordered crystals, without zero-point energy, spin–orbit coupling or a Hubbard U."}, "values": {"volume_Å3_per_atom": 7.9, "density_g_per_cm3": 9.64, "formation_energy_eV_per_atom": -0.221, "band_gap_eV": 0.0, "magnetic_order": "none"}, "structure": {"cell": {"a": 2.91, "c": 10.779}, "sites": [["Re", "2c", "1/3", "2/3", 0.25], ["B", "4f", "1/3", "2/3", 0.0419], ["B", "4f", "1/3", "2/3", 0.615]], "relaxed_in": "PBE+D3", "starting_structure": "a guess, made by putting its elements into the structure of WB4 from the Open Quantum Materials Database", "before_relaxation": {"space_group": "P6_3/mmc", "cell": {"a": 2.951, "c": 10.999}, "sites": [["Re", "2c", "1/3", "2/3", 0.25], ["B", "4f", "1/3", "2/3", 0.0454], ["B", "4f", "1/3", "2/3", 0.6109]]}}, "notes_on_the_results": {"notes": ["Relaxed ReB₄: space group P6_3/mmc, 10 atoms in the primitive cell, 7.90 Å³ per atom, 9.64 g/cm³", "Neighbours: Re has 8 B (6 at 2.22 and 2 at 2.24 Å) and 6 Re at 2.91 Å. B1 has 7 B (1 at 1.69, 3 at 1.86 and 3 at 1.91 Å) and 1 Re at 2.24 Å. B2 has 4 B (1 at 1.69 and 3 at 1.86 Å) and 3 Re at 2.22 Å.", "Formation energy: −0.221 eV per atom, from hcp Re (space group P6_3/mmc) and α-rhombohedral B (space group R-3m).", "Magnetism: no moments survive from a start with parallel spins.", "Band gap (PBE+D3): none, so it is a metal. The density of states at the Fermi level, averaged over about 0.1 eV, is 0.19 per eV per atom."]}, "run_times": {"this_calculation": ["The learned potential PET-MAD, first guess at the structure, which DFT may not use (10 atoms): 10 s on 4 vCPUs (AMD EPYC).", "PBE+D3 single point, 4 runs (10 atoms): from 3 s (576 k-points, light settings) to 6 s (1,445 k-points) on 4 vCPUs (AMD EPYC), summing to 18 s.", "PBE+D3 relaxation (10 atoms, 676 k-points, 6 steps): 7 s on 4 vCPUs (AMD EPYC).", "PBE+D3 relaxation (10 atoms, 1,445 k-points, 5 steps): 6 s on 16 vCPUs (Intel Xeon).", "PBE+D3 single point with band energies (10 atoms, 784 k-points, bands at 216 k-points): 6 s on 4 vCPUs (AMD EPYC).", "s-dftd3, D3 dispersion energies at several volumes (10 atoms): 1 s on 4 vCPUs (Intel Xeon).", "Together these used 4.4 vCPU-minutes."]}}